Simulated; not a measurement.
{"formula": "Tm2Ru3Ge5", "space_group": "Ibam", "property": "orbital make-up of the electronic states", "method": {"name": "r²SCAN, with Löwdin's projections of the states", "program": "our DFT code", "known_error": "In our tests on 61 crystals, our DFT code and VASP agreed within 0.05 eV on a centre and 1 point on a share nine times in ten, but another choice of orbitals often changes a share by 10 to 60% of itself, and typically moves a centre by 0.1 eV, or by 0.3 for an early metal's d and 0.7 for a metal's p."}, "notes": ["Our DFT code projects the states on free atoms' orbitals, made orthogonal by Löwdin's method, and our own script averages over energy, so counts and shares are approximate.", "A shell's centre is the mean energy of the middle 80% of its filled states, over all its element's atoms, and its marks are the means around their 10% and 90% points. Its count includes its share of the bonds, so a formally empty shell has one too.", "Energies are from the Fermi level, and states are counted down to −12 eV, or −17 for Tm 5d, Ge 4s and Ge 4p. A shell may have gaps between its marks, so its centre is a mean and needn't be a level. Weight in a distant band can pull a mark far out, and the centre too.", "Densities of states are of both spins, and are converged to about 5%, except beside narrow peaks and in dips. Those at the Fermi level are averaged over about 0.1 eV, so beside a steep edge they take in its tail.", "The rest of the states lies in shells that aren't named, such as most elements' outer s, or in no orbital, as between the atoms. Most metals' empty p shells aren't projected on, so their neighbours' counts and shares take in part of that weight.", "The d shell of Tm is wide enough to take in part of the neighbours' states, so its weight in the filled states and at the Fermi level can be too high.", "The remaining notes are on the crystal's structure and ground state.", "Tm is calculated as trivalent, with its 4f electrons held in the core, so their moment and levels are left out. Its PAW file is pslibrary's, regenerated with an added f projector that was set by agreement with VASP."], "caution": "The crystal's structure or ground state is in some doubt; see the notes after the results.", "values": {"filled_shells": {"Tm 5d": {"electrons_per_atom": 2.1, "centre_eV": -3.08, "lower_mark_eV": -8.8, "upper_mark_eV": -0.7}, "Ru 4d": {"electrons_per_atom": 7.5, "centre_eV": -2.7, "lower_mark_eV": -5.3, "upper_mark_eV": -0.9}, "Ge 4s": {"electrons_per_atom": 1.3, "centre_eV": -9.34, "lower_mark_eV": -11.8, "upper_mark_eV": -4.9}, "Ge 4p": {"electrons_per_atom": 2.7, "centre_eV": -3.9, "lower_mark_eV": -7.8, "upper_mark_eV": -1.2}}, "states_at_the_fermi_level_per_eV_per_atom": 0.14, "mean_states_per_eV_per_atom_in_ranges_from_the_fermi_level": {"−1.5 to 0 eV": 0.56, "−0.3 to 0 eV": 0.24, "0 to 0.3 eV": 0.22, "0 to 1.5 eV": 0.38}, "shares_at_the_fermi_level_percent": {"Ru 4d": 44, "Ge 4p": 30, "Tm 5d": 17, "Ge 4s": 4, "the rest": 5}, "states_at_the_fermi_level_per_eV_per_atom_of_its_element": {"Tm 5d": 0.12, "Ru 4d": 0.21, "Ge 4s": 0.011, "Ge 4p": 0.087}}, "structure": {"cell": {"a": 9.746, "b": 12.41, "c": 5.691}, "sites": [["Tm", "8j", 0.2306, 0.3588, 0], ["Ru", "4a", 0, 0, 0.25], ["Ru", "8j", 0.0913, 0.6482, 0], ["Ge", "4b", 0.5, 0, 0.25], ["Ge", "8g", 0, 0.2063, 0.25], ["Ge", "8j", 0.1764, 0.0872, 0]], "relaxed_in": "r²SCAN", "starting_structure": "a calculated one from the Materials Project"}, "ground_state": {"method": "r²SCAN", "program": "our DFT code", "energy_above_hull_meV_per_atom": 0, "magnetic_order_without_4f_moments": "none"}, "notes_on_the_results": {"notes": ["Within 1.5 eV of the Fermi level the density of states, per eV and atom and averaged over about 0.1 eV, is highest (0.88) at −1.45 eV. Within 1.5 eV of the Fermi level it is lowest (0.14) at the Fermi level.", "The remaining notes are on the crystal's structure and ground state.", "Learned potentials relaxed some other structures of this formula and put them higher, and DFT didn't calculate them, so one may still be lower."]}, "run_times": {"this_property": ["Our DFT code, r²SCAN single point with density of states (20 atoms, 7×7×7 k-mesh, 14×14×14 k-mesh for the density of states): 2.6 min on 16 vCPUs (AMD EPYC)."]}}